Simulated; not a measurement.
{"material": "amorphous Hf₃₆Ta₂₉Al₁₈Zr₁₇ oxide", "family": "amorphous high-κ oxides", "design": {"base": "Hf", "second": "Al", "second_percent": 18, "third": "Zr", "third_percent": 17, "fourth": "Ta", "fourth_percent": 29, "nitrogen": 0}, "nominal_atomic_percent": {"Al": 5.89, "Hf": 11.78, "O": 67.27, "Ta": 9.49, "Zr": 5.56}, "method": "The learned potential PET-MAD-S 1.6 cooled 6 melts of about 102 atoms (starting temperature 4200 to 4500 K) at 91 to 99 K/ps, with its pressure corrected to DFT's, to 45% of their starting temperature, and then to 300 K in a few ps. r²SCAN+rVV10 then relaxed each glass's atoms and volume at 0 K. Springs kept the hot anions from pairing. So fast a quench leaves more disorder than a real glass has, and the composition may really crystallise or unmix. VASP then calculated the cells in r²SCAN+rVV10 at one k-point, without spin. A cell counts as relaxed if no force is over 0.15 eV/Å. A learned potential proposes how the ions follow a strain or a field, and directions in which it slides are pinned. That can leave one cell's modulus a fifth too high. The moduli are Voigt's averages, an upper bound. Neighbours are counted within 1.32 times the cation's usual distance to its three nearest anions, and their means are over the cations. The mean bond length averages each kind of bond's median. The formation energy is from the elements' crystals and molecules, whose runs had their own cutoff and k-meshes, with no correction. The electrons' responses are plain r²SCAN's. The spectrum is of independent electrons on a finer mesh, with the empty bands raised by HSE06's shift. Tauc's line is fitted where α is 30,000 to 200,000 per cm, and no gap is given where it ends well below the cells' lowest transitions. The index is at 633 nm, from ε∞ in a finite field, with that spectrum's dispersion.", "check_against_measurements": {"summary": "Against measurements on dense films and bulk glasses of oxides and oxynitrides, this method's mean error, and its root-mean-square error in a change, were: density 1% low and 5% (45 cases); Young's modulus 18% low and 21% (29 cases); index 1% high and 3% (34 cases); dielectric constant κ 3% low and 37% (76 cases); Tauc gap 13% low and 23% (31 cases, and 1 with no value). Over amorphous materials of all sorts, they were 1% high and 2% for 50 bond lengths, and 1% high and 13% for 53 coordination numbers. No formation energy or thermal conductivity was compared.", "properties": {"density": {"bar": "met", "least_change_taken_as_resolved": "12%"}, "Young's modulus": {"bar": "missed, with an error in a change of 21% (23% among films), against a bar of 11% and 64% for predicting no change", "least_change_taken_as_resolved": "26%"}, "refractive index": {"bar": "missed, with an error in a change of 4.1% among films, against a bar of 3.5% and 19% for predicting no change", "least_change_taken_as_resolved": "7%"}, "dielectric constant κ": {"bar": "missed, with an error in a change of 37% (45% among films), against a bar of 15% and 90% for predicting no change", "least_change_taken_as_resolved": "57%"}, "Tauc gap": {"bar": "missed, with an error in a change of 23%, against a bar of 9% and 39% for predicting no change", "least_change_taken_as_resolved": "26%"}, "mean bond length": {"bar": "missed, with an error in a change of 2.7% among films, against a bar of 2% and 22% for predicting no change", "least_change_taken_as_resolved": "4%"}, "mean coordination number": {"bar": "missed, with an error in a change of 13% (15% among films), against a bar of 10% and 69% for predicting no change", "least_change_taken_as_resolved": "17%"}}}, "density_g_per_cm3": {"mean": 7.533, "standard_error": 0.062, "cells": 6}, "youngs_modulus_gpa": {"mean": 141.885, "standard_error": 3.652, "cells": 6}, "refractive_index": {"mean": 2.084, "standard_error": 0.009, "cells": 4}, "static_dielectric_constant": {"mean": 19.793, "standard_error": 1.557, "cells": 4}, "tauc_gap_ev": {"mean": 4.88, "standard_error": 0.042, "cells": 4}, "mean_coordination": {"mean": 5.975, "standard_error": 0.075, "cells": 6}, "mean_bond_length_angstrom": {"mean": 2.037, "standard_error": 0.002, "cells": 6}, "formation_energy_ev_per_atom": {"mean": -3.409, "standard_error": 0.01, "cells": 6}, "reuss_lower_bound_on_youngs_modulus_gpa": 133.459, "neighbours": {"Al": {"O": {"number": 4.667, "median_distance_angstrom": 1.811}}, "Hf": {"O": {"number": 6.347, "median_distance_angstrom": 2.107}}, "O": {"Al": {"number": 0.409, "median_distance_angstrom": 1.811}, "Hf": {"number": 1.112, "median_distance_angstrom": 2.107}, "Ta": {"number": 0.844, "median_distance_angstrom": 1.992}, "Zr": {"number": 0.543, "median_distance_angstrom": 2.136}}, "Ta": {"O": {"number": 5.983, "median_distance_angstrom": 1.992}}, "Zr": {"O": {"number": 6.559, "median_distance_angstrom": 2.136}}}, "spectrum": {"note": "Near and below the gap it includes the defect states that so fast a quench leaves.", "photon_energy_ev": [3.9, 4.4, 4.9, 5.4, 5.9, 6.4, 6.9, 7.4, 7.9], "epsilon_2": [0.0, 0.0, 0.029, 0.413, 1.438, 2.809, 3.999, 4.502, 4.755]}, "notes_on_the_results": {"remarks": ["HSE06's highest filled and lowest empty levels at Γ, which may be a defect's, lie 4.79, 4.81, 4.90, 4.67 eV apart in the cells. It puts the six levels on each side of the gap 1.10 eV further apart, on average, than r²SCAN does.", "Tauc's line is fitted to the cells' mean r²SCAN spectrum of independent electrons, raised by that much, where α is 30,000 to 200,000 cm⁻¹. α first reaches 10,000 cm⁻¹ at 5.10 eV and 100,000 cm⁻¹ at 5.70 eV.", "The cells' own indices are 2.090, 2.066, 2.108, 2.074, and those cells' mean density is 7.595 g/cm³."]}, "run_times": ["melt and quench on the learned potential PET-MAD-S 1.6 (with VASP's single points, to correct its pressure), 6 runs (97 to 104 atoms): 5,967 to 9,917 s each on 4 vCPUs (AMD EPYC).", "r²SCAN+rVV10 relaxation in VASP, 6 runs (97 to 104 atoms): 416 to 3,938 s each on 16 vCPUs (AMD EPYC, Intel Xeon).", "r²SCAN response to a field in VASP, 4 runs (97 to 104 atoms): 972 to 3,956 s each on 16 vCPUs (AMD EPYC, Intel Xeon).", "r²SCAN+rVV10 force constants in VASP, 4 runs (97 to 104 atoms): 518 to 965 s each on 16 vCPUs (AMD EPYC, Intel Xeon).", "r²SCAN+rVV10 elastic constants in VASP, 6 runs (97 to 104 atoms): 714 to 1,522 s each on 16 vCPUs (AMD EPYC, Intel Xeon).", "HSE06 levels in VASP, 4 runs (97 to 104 atoms): 187 to 331 s each on 16 vCPUs (AMD EPYC, Intel Xeon).", "r²SCAN optical spectrum in VASP, 4 runs (97 to 104 atoms): 595 to 900 s each on 16 vCPUs (AMD EPYC, Intel Xeon)."]}